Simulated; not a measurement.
{"formula": "Fe2RhPt", "space_group": "P4/mmm", "property": "magnetocrystalline anisotropy and orbital moments", "method": {"name": "r²SCAN with spin–orbit coupling, in the projected form, by second variation, summed by tetrahedra, without the spins' canting", "program": "dft", "known_error": "On 20 ferromagnetic metals in our tests, given their measured structures and orders, it had the measured easy direction for 16 and the anisotropy constant within a factor of two for 10, but another order can reverse its sign. r²SCAN has no unique form for spins that can tilt. On 60 random magnets with small cells, in the DFT code but with smearing, older PAW data and coarser k-meshes, the spin–orbit part in its multicollinear form, which we trust less, differed from the projected form's by a median of 21%, and had the other sign for 6."}, "notes": ["With so heavy an element, second variation can be a third off a self-consistent result.", "The anisotropy is for 0 K, and includes the dipolar energy. We haven't tested the orbital moments against measurements.", "The remaining notes are on the crystal's structure and ground state.", "r²SCAN puts the magnetic metals Cr, Fe and Co too low in energy beside many of their compounds, so one that has been made can seem unstable, most of all where that element is among its competing phases.", "r²SCAN can give a metal moments that are too large, or that the real one lacks, and can choose the wrong order."], "values": {"anisotropy_constant_MJ_per_m3": -4.65, "anisotropy_energy_meV_per_magnetic_atom": -0.78, "easy_plane_at_right_angles_to": "c", "direction_is_clear_of_the_k_point_error": true, "orbital_moments_μB": {"spins along c": {"Fe": 0.063}, "spins along a": {"Fe": 0.057}}}, "structure": {"cell": {"a": 3.95, "c": 3.47}, "sites": [["Fe", "2e", 0, 0.5, 0.5], ["Rh", "1a", 0, 0, 0], ["Pt", "1c", 0.5, 0.5, 0]], "relaxed_in": "r²SCAN", "starting_structure": "a calculated one from the Alexandria database"}, "ground_state": {"method": "r²SCAN", "program": "dft", "energy_above_hull_meV_per_atom": 13, "magnetic_order": "antiferromagnetic"}, "notes_on_the_results": {"notes": ["In the calculated order, spins are opposed in all of the Fe–Fe pairs at 2.79 Å and in all at 3.47 Å. The real crystal's pattern can be another.", "Spin–orbit coupling is added to the collinear state by second variation. In r²SCAN the spin moments within atomic spheres are Fe ±3.35 μB.", "The spins lie in the plane at right angles to c. Along c they cost 0.78 meV per magnetic atom more, so K = −4.65 MJ/m³, to within about 0.23 from the k-points and how they are summed.", "In meV per magnetic atom, the energy along a less that along c is made of −0.82 from spin–orbit coupling in second variation with smearing, +0.00 from removing the smearing and +0.04 from the dipolar fields between the atoms (without a sample's shape). Half the change in each element's spin–orbit energy is Fe −0.05, Rh −0.39, Pt −0.28. That splits what two elements cause together equally between them, and would add up to the first part if second order were exact.", "Orbital moments are means over a site's atoms, projected on orthogonalised (Löwdin) atomic orbitals, in second variation, and positive where parallel to the atom's spin.", "The dipolar part is summed over the spin density of the run without spin–orbit coupling. It leaves out each atom's field on itself, taking an atom to be all the points that lie nearest to it. With touching spheres as the atoms, it would be +0.03 meV per magnetic atom, in place of +0.04.", "In its projected form, r²SCAN sees the spin density only along the direction that is being tested, so a tilt of the spins away from that direction has no exchange field. Symmetry lets the spins cant when they lie along some of these directions. The projected form leaves out the energy of that canting, which can exceed the whole anisotropy, and reverse its sign.", "The finest k-mesh has 3,456 points. The directions' energies are summed on it by tetrahedra, which have no smearing but converge more slowly with the k-mesh. The density, the spin and orbital moments and the elements' shares have a Gaussian smearing of 0.1 eV. The PAW data and the cutoff, of 627 eV, are the defaults of the DFT code."]}, "run_times": {"this_property": ["r²SCAN single point (8 atoms, 432 k-points, spin-polarised): 17 s on 4 vCPUs (Intel Xeon).", "NumPy and SciPy, dipolar sum over the spin density: 3 s on 4 vCPUs (Intel Xeon).", "r²SCAN single point with force-theorem magnetic anisotropy, continued from the converged state (8 atoms, 432 k-points, 3,456-point k-mesh for the non-self-consistent bands, spin-polarised): 2.5 min on 4 vCPUs (Intel Xeon).", "Together these used 12 vCPU-minutes."]}}